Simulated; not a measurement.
{"formula": "Sc2Se2S", "space_group": "C2/m", "property": "point defect", "of": {"defect": "interstitial Se"}, "method": {"name": "r²SCAN supercell at one k-point, searched from several starting structures in PBEsol, corrected for its size, and set against HSE06's band edges", "program": "VASP 6.6.1, with our DFT code for the band edges and the permittivity, and pydefect 0.10.1 for the correction"}, "notes": ["Charges from +2 to −2 were calculated, in a supercell of 50 atoms whose images lie 10.5 Å apart. There, at one mean-value k-point, away from Γ, VASP relaxed 21 defect structures with PBEsol, and then, with r²SCAN, the best at each charge that the defect held. A relaxation stops, often at its first step in the second functional, once it is predicted to gain under 4 meV more in the first or 8 meV in the second, and that gain is counted. One that runs out of steps may have up to 50 meV left. The size correction (after Kumagai and Oba) uses a static permittivity of 21 to 25 by axis."], "caution": "Some of these results are doubtful; see the notes after them.", "structure": {"cell": {"a": 6.524, "b": 11.458, "c": 6.487, "beta": 107.19}, "sites": [["Sc", "2a", 0, 0, 0], ["Sc", "2d", 0, 0.5, 0.5], ["Sc", "4g", 0, 0.3376, 0], ["Se", "8j", 0.2422, 0.164, 0.252], ["S", "4i", 0.2746, 0, 0.7685]], "relaxed_in": "r²SCAN", "starting_structure": "a calculated one, made by putting other elements into a structure from the Materials Project or the Crystallography Open Database and relaxing it with the learned potential PET-OMat"}, "values": {"host_band_gap_eV": 1.53, "stable_charges": [2, 1, 0], "transition_levels": [{"charges": "+2/+1", "above_valence_band_eV": 0.08, "below_conduction_band_eV": 1.45}, {"charges": "+1/0", "above_valence_band_eV": 0.12, "below_conduction_band_eV": 1.41}], "formation_energy_with_fermi_level_at_valence_band_top_eV": {"+2": 1.44, "+1": 1.52, "0": 1.64}, "formation_energy_with_fermi_level_in_mid_gap_eV": 1.64, "growth_for_these_energies": {"favours_the_defect": "most", "chemical_potentials_from_elements_at_0_K_eV": {"Se": 0.0}, "in_equilibrium_with": ["the phases into which the crystal would decompose, in its place", "elemental Se"]}, "opposite_growth": {"chemical_potentials_from_elements_at_0_K_eV": {"Se": -1.54}, "in_equilibrium_with": ["the phases into which the crystal would decompose, in its place", "solid Sc₂S₃ from the Materials Project", "solid Sc₂Se₃ from the Materials Project", "solid Sc₃S₄ (structure by analogy)"], "adds_to_formation_energy_eV": 1.54}, "unpaired_electrons": {"+2": 0, "+1": 1, "0": 0}}, "ground_state": {"method": "r²SCAN", "program": "our DFT code", "energy_above_hull_meV_per_atom": 8, "magnetic_order": "none"}, "notes_on_the_results": {"notes": ["Aligned by the mean electrostatic potential, HSE06's valence-band top lies 0.23 eV below r²SCAN's, and its conduction-band bottom 0.28 eV above r²SCAN's, whose gap is 1.02 eV with the supercell's settings. Unless it is said below, a deep level stays put while those edges move, so its depth changes by that edge's shift.", "At a charge of 0, it has 1 S at 2.29 Å, 2 Sc at 2.61 to 2.76 Å and 1 Se at 2.82 Å, and one S atom has moved 1.2 Å away from it. At a charge of +1, with one unpaired electron and 49% of the atoms' spin on two Se and one S, it has 1 S at 2.25 Å, 1 Sc at 2.66 Å and 1 Se at 2.81 Å, and one S atom has moved 1.1 Å away from it. At a charge of +2, it has 1 S at 2.24 Å and 2 Se at 2.73 to 2.83 Å, and one S atom has moved 1.0 Å away from it.", "These energies put the crystal 8 meV per atom above its competing phases of other formulas, which is within the functional's error, so it is taken as level with them, which narrows the chemical potentials' range or fixes them.", "That near the valence-band top, and at so high a charge, (+2/+1) may not lie in the gap at all, given the error of the correction for the cell's size.", "The level (+2/+1) lies inside r²SCAN's own valence band, and would leave the gap if it moved with that edge to HSE06's. The level (+1/0) lies inside r²SCAN's own valence band, and would leave the gap if it moved with that edge to HSE06's. The charge +1 is stable by only 0.02 eV, which is within this method's error, so it may not be stable at all. Each charge's spin was chosen at a k-point that splits degenerate levels, and in PBEsol unless another came close there, so a higher one may be the true one. Only its likeliest places were calculated, so a lower one may have been missed. Only the nearest neighbours are listed, so longer bonds may be left out.", "The remaining notes are on the crystal's structure and ground state.", "At its size, the gap in r²SCAN is typically 20 to 40% too narrow, by our tests, and can be under half the real one."], "on_the_method": {"known_error": "This sort of defect wasn't checked systematically, but donors' levels deeper than 0.1 eV were 0.4 eV from measured ones on average, and anion vacancies' 0.6 eV; formation energies were 0.5 eV off for Schottky and Frenkel pairs, nearly all in halides, and a like calculation of neutral oxygen vacancies was 0.8 eV off."}}, "run_times": {"this_property": ["Our DFT code, r²SCAN single point (10 atoms, 36 k-points): 5 s on 4 vCPUs (AMD EPYC 9R45).", "Our DFT code, HSE06 single point with band energies (10 atoms, 80 k-points, bands at 2 k-points): 2.6 min on 16 vCPUs (Intel Xeon).", "Our DFT code, r²SCAN single point with band energies (10 atoms, 100 k-points, bands at 4 k-points): 13 s on 4 vCPUs (Intel Xeon 6975P-C).", "Our DFT code, r²SCAN DFPT Γ-point phonons, permittivity and Born charges with their ground state (10 atoms, 80 k-points, further k-points of its own for the field's response): 3.5 min on 4 vCPUs (Intel Xeon Gold 6455B).", "pydefect, finite-size charge corrections, 15 runs: 2 to 4 s each on 4 vCPUs, summing to 48 s.", "Its runs, timed or not, include those on the perfect crystal, and any on an element, but not those behind its hull of competing phases."]}}